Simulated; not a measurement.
{"formula": "MnAl6", "space_group": "Cmcm", "property": "surface energy and work function", "of": {"face": "(0 0 1)", "terminations": ["half a plane of Al, with 2 Al at 0.88 Å beneath it as cut", "half a plane of Al, with MnAl2 at 1.32 Å beneath it as cut"]}, "method": {"name": "r²SCAN on a slab", "program": "dft", "known_error": "In our r²SCAN tests on four faces of Fe and Ni, work functions were 0.25 to 1.0 eV too low, and Fe's mean surface energy matched measurement; other magnets' are untested."}, "notes": ["The slab was started in the crystal's magnetic order, and no other was tried at the face.", "The surface stress is rough: in our test on one face of a metal, it went from 0.8 to 1.9 N/m with the mesh and the thickness.", "The moments are sizes, for each element's outermost atoms, however deep those lie. Each is within a sphere whose radius is about 0.4 of its atom's shortest bond, so a change in that bond at the face changes the value by that alone.", "The cut leaves half of one plane on each side, and a face that ends in a whole plane can have very different values.", "The cut breaks 37.3 Al–Al (2.54 to 2.96 Å) and 10.4 Mn–Al (2.44 to 2.58 Å) bonds per nm², for the two new faces together.", "The slab's two sides differ, so its energy and stress are their means, and any pair of numbers is in the order of the terminations.", "The slab is bare and stoichiometric. A learned potential (PET-OMat) chose its cut and starting positions, from which r²SCAN relaxed it, with its middle held. A reconstruction may have been missed, and no other thickness was tried.", "The remaining notes are on the crystal's structure and ground state.", "r²SCAN can give a metal moments that are too large, or that the real one lacks, and can choose the wrong order."], "caution": "Some of these results are doubtful; see the notes after them.", "structure": {"cell": {"a": 7.502, "b": 6.427, "c": 8.815}, "sites": [["Mn", "4c", 0, 0.0382, 0.25], ["Al", "8e", 0.1748, 0, 0], ["Al", "8f", 0, 0.3581, 0.1001], ["Al", "8g", 0.1835, 0.7111, 0.25]], "relaxed_in": "r²SCAN", "starting_structure": "a calculated one from the Materials Project", "slab": {"atoms": 56, "thickness_A": 17.6, "surface_cell": {"a": 4.94, "b": 9.88, "gamma": 81.2}}}, "values": {"mean_surface_energy_J_per_m2": 1.36, "work_function_eV": [4.32, 4.3], "mean_tensile_surface_stress_averaged_over_directions_N_per_m": 0.8, "outer_atoms_move_out_from_slab_middle_A": [{"Al": -0.74}, {"Al": -0.43}], "moment_within_spheres_of_topmost_atoms_μB": [{"Mn": {"least": 1.85, "greatest": 2.24}}, {"Mn": 2.99}], "their_moment_within_spheres_in_the_crystal_μB": [{"Mn": 1.63}, {"Mn": 1.63}]}, "ground_state": {"method": "r²SCAN", "program": "dft", "energy_above_hull_meV_per_atom": 16, "magnetic_order": "antiferromagnetic"}, "notes_on_the_results": {"notes": ["Relaxing moves Al atoms by up to 1.2 Å, so the values are of a face that has rearranged, and may no longer end as it was cut.", "Another cut of this face gives 1.43 J/m², as the mean of its two sides.", "Another cut of this face gives 1.53 J/m²."]}, "run_times": {"this_property": ["The learned potential PET-OMat, first guess at the structure, which DFT may not use (14 atoms): 8 s on 4 vCPUs (Intel Xeon).", "The learned potential PET-OMat, screening and relaxations of candidate slabs, 3 runs (at most 96 atoms): from 59 s (1 face) to 2.4 min (12 faces) on 16 vCPUs, summing to 4.5 min.", "r²SCAN relaxation in a fixed cell, 6 runs (spin-polarised, cell with vacuum): from 3.3 min (28 atoms, 64 k-points, 4 steps) to 15 min (56 atoms, 32 k-points, 7 steps) on 16 vCPUs (AMD EPYC), summing to 63 min.", "r²SCAN single point, 10 runs (spin-polarised): from 36 s (14 atoms, 968 k-points) to 20 min (56 atoms, 66 k-points, cell with vacuum) on 16 vCPUs, summing to 55 min.", "Together these used 33 vCPU-hours.", "These runs were for 6 cuts of its faces together."]}}